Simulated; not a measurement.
{"formula": "Y2Ag2In3", "space_group": "C2/m", "property": "plasma frequency and Fermi velocity", "method": {"name": "r²SCAN", "program": "The DFT code and BoltzTraP2 26.3.1", "known_error": "In our tests on 28 metals, its plasma frequencies missed the measured ones by 13% in the median and were mostly too high, most of all in the magnets Fe and FeSn, at 1.7 and 2.6 times the measured."}, "notes": ["BoltzTraP2 interpolated the bands from 1016 irreducible k-points. The sums over the Fermi surface are at 300 K, without spin–orbit coupling. The plasma frequency is Drude's, unscreened. All electrons are taken to have one mean free path λ, which isn't calculated. Correlations that make electrons heavier are left out."], "structure": {"cell": {"a": 10.999, "b": 4.488, "c": 7.311, "beta": 114.57}, "sites": [["Y", "4i", 0.3536, 0, 0.215], ["Ag", "4i", 0.3503, 0, 0.7813], ["In", "2a", 0, 0, 0], ["In", "4i", 0.1111, 0, 0.4417]], "relaxed_in": "r²SCAN", "starting_structure": "a calculated one from the Alexandria database"}, "values": {"plasma_frequency_eV": 3.7, "rms_fermi_velocity_1e5_m_per_s": 5.55, "resistivity_times_mean_free_path_1e-16_ohm_m2": 21.0, "lowest_plasma_frequency_eV": 3.22, "highest_plasma_frequency_eV": 4.07, "resistivity_times_mean_free_path_along_best_axis_1e-16_ohm_m2": 17.7, "resistivity_times_mean_free_path_along_worst_axis_1e-16_ohm_m2": 27.3}, "ground_state": {"method": "r²SCAN", "program": "dft", "energy_above_hull_meV_per_atom": 72, "magnetic_order": "none"}, "notes_on_the_results": {"notes": ["The plasma frequency is 4.07 eV at 10° from a, 3.76 along b and 3.22 at 10° from the normal to the ab plane, with a root mean square of 3.70. On their own k-mesh, these sums have 0.40 states per eV and atom at the Fermi level.", "The resistivity times λ is 17.7 × 10⁻¹⁶ Ω m² at 15° from a, 20.1 along b and 27.3 at 15° from the normal to the ab plane, with a harmonic mean of 21.0."]}, "run_times": {"this_property": ["r²SCAN single point with band energies, 5 runs (7 atoms, 288 k-points): from 8 s (bands at 134 k-points) to 37 s (bands at 1,016 k-points) on 16 vCPUs, summing to 1.9 min.", "BoltzTraP2, band interpolation and Boltzmann transport, 3 runs (7 atoms, 6 bands): from 6 s (134 irreducible k-points) to 10 s (1,016 irreducible k-points) on 4 vCPUs (AMD EPYC), summing to 23 s.", "Together these used 31 vCPU-minutes."]}}